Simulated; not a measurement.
{"property": "XPS core-level shifts at a defect", "host": "4H-SiC", "formula": "SiC", "space_group": "P6_3mc", "defect": "S on a site of C next to an interstitial N", "symbol": "S_C–N_i(-1)", "charge": -1, "series": ["Core-level shifts of S in 4H-SiC", "Core-level shifts of N in 4H-SiC", "Core-level shifts of the host's atoms around a guest on a site of C next to an interstitial N in 4H-SiC"], "method": "Every value is calculated by DFT, and not measured, in the plane-wave PAW program VASP 6.6.1. The cell has 160 sites, on a lattice from r²SCAN in our DFT code, with one mean-value k-point, a cutoff of 410 eV and the PAW files C, N, S_GW and Si_GW. The start is the lowest state of this charge in an earlier search of many sites, shapes and spins, in r²SCAN and HSE06. Its relaxation is in the meta-GGA r²SCAN, as a closed shell. That state's bonds, charges and core levels are used to choose at most three atoms, within 5.5 Å of the defect. On that structure, r²SCAN, the screened hybrid HSE06 and the GGA PBEsol give each one's binding energy as the difference of two total energies (ΔSCF), without and with a whole core hole. Its electron leaves the cell, the valence electrons relax, and the atoms and the other core electrons are held. The hole has no spin, and there is no spin–orbit coupling. Such an energy holds a constant of the PAW file, so only its shift is given, from a reference in the same supercell. Our own code aligns each cell with the perfect one by its far atoms' core levels, and takes out the potential of a charged defect's images, as Kumagai and Oba's point charges (Phys. Rev. B 89, 195205) in the crystal's calculated static permittivity. Bader charges are from critic2, with the smooth valence density summed in the whole density's basins, so they can differ from all-electron ones. The warm-ups start from neutral atoms' density, which in a charged cell draws a harmless warning from VASP's mixer (BRMIX).", "definitions": "A positive shift is to a higher binding energy. It's that between two peaks of one sample, with one Fermi level, in the limit of few defects. A defect that moves the Fermi level also moves all the peaks together, which isn't counted. A charged defect's own potential is counted, with no screening by free carriers or by a nearby defect of the other sign. The initial-state part is from the Kohn–Sham core level in the ground state, and the screening part is the rest, which is negative where the electrons screen the hole better than at the reference. The final state is the one that an SCF with a closed shell reached, and there are no satellites, widths or intensities. Few atoms lie beside a dilute defect, so a shift doesn't show that its peak could be seen. A small v is a vacancy.", "lab_check": "This method missed its lab check, whose mark was a mean miss of 25%. On 36 shifts of a host's atom with one or two known bonds changed, r²SCAN's mean miss was 0.63 eV, or 56% of the measured shifts' mean size (59% in HSE06 and 52% in PBEsol). Of the 34 that were measured at 0.3 eV or more, it gave 33 the right sign and 1 almost no shift, but it gave the smaller shift of Si–H in silicon the wrong sign. All are lines of O, C, Si, Ge or As, so no metal's line was checked, and none was measured at a lone defect in a bulk crystal. They are of the same bond at a surface, at an interface or in a film, where its strain, screening and charge differ. Our shift was too large in 13 of the 14 where our defect was charged (mostly O–H), and too small in 15 of the 22 where it was neutral. On 6 shifts between two forms of a guest, mostly in heavily doped or implanted samples, r²SCAN's mean miss was 2.55 eV (89%), with every sign right. Most of that miss is from two shifts in SiO₂ between forms of opposite charge, which it made about 2.5 times too large.", "known_error": "In our tests in r²SCAN, a cell about twice as large moved 35 shifts at 16 charged defects by a mean 0.02 eV (1.5% of their mean size) and at most 0.08, and 12 shifts at 6 neutral ones by a mean 0.04 eV (6%) and at most 0.15, at a deep defect in silicon. A cutoff of 600 eV with harder PAW files for the light elements moved 20 shifts by a mean 0.01 eV (0.7%). Like atoms' core levels in the perfect cells differ by up to 0.04 eV, and mostly by under 0.01, so a shift of under 0.1 eV means little. Searching 61 defects again, with three times the random moves, found a lower state at 7 of their 183 stable charges (4%).", "notes": ["With a lower form at another charge, this charge is never the lowest in HSE06, at any Fermi level in the gap.", "In our tests on a few gas molecules, the frozen core of this PAW file for S made S 2p shifts about 6% larger than all-electron ΔSCF's in PySCF.", "In our tests on a few gas molecules, the frozen core of this PAW file for Si made Si 2p shifts about 10% larger than all-electron ΔSCF's in PySCF with bonds to F or Cl, and about 20% with bonds to O."], "lines": [{"line": "S 2p", "atom": "S1", "which": "the defect's own S", "neighbours_in_r²SCAN": "4 Si at 2.08 to 2.28 Å and 1 N at 2.36 Å", "Bader_charge_in_r²SCAN_e": -1.57, "against": "the line of S_C(+2) in the same crystal", "shift_eV": {"r²SCAN": -2.21, "HSE06": -2.23, "PBEsol": -2.1}, "agreement_between_methods": "The three methods agree on the sign. They span 0.13 eV, or 6% of their mean size.", "parts_in_r²SCAN_eV": {"initial_state": -2.2, "screening": -0.01}, "alignment_and_images_included_in_r²SCAN_eV": -0.96, "reference_sites_in_r²SCAN": [{"neighbours": "4 Si at 2.18 to 2.19 Å", "Bader_charge_e": -1.59}]}, {"line": "N 1s", "atom": "N2", "which": "the defect's own N", "neighbours_in_r²SCAN": "4 Si at 1.76 to 1.82 Å", "Bader_charge_in_r²SCAN_e": -2.33, "against": "the line of N_C(+1) in the same crystal", "shift_eV": {"r²SCAN": -4.96, "HSE06": -5.03, "PBEsol": -4.64}, "agreement_between_methods": "The three methods agree on the sign. They span 0.39 eV, or 8% of their mean size.", "parts_in_r²SCAN_eV": {"initial_state": -5.2, "screening": 0.24}, "alignment_and_images_included_in_r²SCAN_eV": -0.55, "reference_sites_in_r²SCAN": [{"neighbours": "4 Si at 1.91 to 1.92 Å", "Bader_charge_e": -2.29}]}, {"line": "Si 2p", "atom": "Si4", "which": "the Si whose bonds the defect changes most, or one of several such, which is on or near a site of its own, 1.8 Å from the nearest part of the defect", "neighbours_in_r²SCAN": "1 N at 1.76 Å, 3 C at 1.89 to 1.96 Å and 1 S at 2.27 Å", "Bader_charge_in_r²SCAN_e": 2.78, "against": "the line of Si on the same kind of site in the perfect crystal", "shift_eV": {"r²SCAN": -0.38, "HSE06": -0.37, "PBEsol": -0.38}, "shift_from_the_mean_line_of_all_its_sites_eV": {"r²SCAN": -0.4, "HSE06": -0.38, "PBEsol": -0.4}, "agreement_between_methods": "The three methods agree on the sign. They span 0.01 eV, or 3% of their mean size.", "parts_in_r²SCAN_eV": {"initial_state": -0.3, "screening": -0.08}, "alignment_and_images_included_in_r²SCAN_eV": -0.21, "reference_sites_in_r²SCAN": [{"is_this_atom's": true, "share": 0.5, "neighbours": "4 C at 1.88 to 1.89 Å", "Bader_charge_e": 2.74, "shift_from_the_mean_eV": -0.02}, {"share": 0.5, "neighbours": "4 C at 1.89 to 1.90 Å", "Bader_charge_e": 2.73, "shift_from_the_mean_eV": 0.02}]}], "structure_in_r²SCAN": {"shape": "One S lies on a 4-fold site of C, with 4 Si at 2.08 to 2.28 Å and 1 N at 2.36 Å. One N lies between the sites, with 4 Si at 1.76 to 1.82 Å. Those two atoms are 2.36 Å apart. The site of C that holds S is of kind 1 of 2, which has 4 Si at 1.88 to 1.90 Å in the perfect crystal.", "largest_force_eV_per_Å": 0.02, "triplet_above_the_closed_shell_at_this_structure_and_k_point_eV": 2.1, "nearest_and_most_shifted_atoms": {"columns": "atom, x, y and z (Å from the defect's middle), Bader charge (e), and initial-state shift (eV; C 1s, N 1s, S 2p and Si 2p) from its own site in the perfect crystal, or for one of the defect's own atoms from its reference", "rows": ["S1 0.004 0.935 -0.721 -1.57 -2.20", "N2 -0.004 -0.935 0.722 -2.33 -5.20", "Si3 -1.597 -0.359 0.260 +2.78 -0.30", "Si4 1.592 -0.356 0.265 +2.78 -0.30", "Si5 0.000 -1.038 2.496 +2.78 -0.74", "Si6 0.002 -2.665 0.157 +2.78 -0.67", "Si7 0.000 0.767 -2.794 +2.73 +0.18", "Si8 0.006 2.812 0.179 +2.73 +0.22", "C9 -1.706 -0.113 2.139 -2.72 -1.12", "C10 1.703 -0.114 2.147 -2.72 -1.10", "C11 1.674 -2.026 -0.610 -2.71 -1.05", "C12 -1.679 -2.036 -0.613 -2.70 -1.02", "C13 0.006 -2.933 2.075 -2.71 -1.18", "C14 0.001 2.571 -3.157 -2.74 -0.13", "C15 -1.557 3.450 -0.533 -2.73 -0.08", "C16 1.568 3.464 -0.535 -2.73 -0.03", "C17 0.004 -1.035 4.497 -2.71 -0.71", "C18 0.005 -4.568 -0.515 -2.69 -0.67"]}, "references": {"N_C(+1)": "One N lies on a 4-fold site of C, with 4 Si at 1.91 to 1.92 Å. The site of C that holds N is of kind 1 of 2, which has 4 Si at 1.88 to 1.90 Å in the perfect crystal.", "S_C(+2)": "One S lies on a 4-fold site of C, with 4 Si at 2.18 to 2.19 Å. The site of C that holds S is of kind 1 of 2, which has 4 Si at 1.88 to 1.90 Å in the perfect crystal."}, "primitive_cell_Å": ["3.0779 0.0000 0.0000", "-1.5390 2.6655 0.0000", "0.0000 0.0000 10.0772"], "supercell_matrix": [[0, 4, 0], [2, -1, -1], [-5, -2, 0]], "nearest_image_Å": 12.3}, "run_times": ["r²SCAN relaxation in VASP, with core levels and a triplet's single point, 3 runs (160 to 161 atoms): 292 to 415 s each on 16 vCPUs (AMD EPYC).", "r²SCAN relaxation of the perfect cell in VASP, with core levels and Bader charges (160 atoms): 369 s on 16 vCPUs (AMD EPYC).", "r²SCAN single point in VASP, and its Bader charges in critic2, 4 runs (160 to 161 atoms): 228 to 288 s each on 16 vCPUs (AMD EPYC).", "r²SCAN single points without a core hole and with each, in VASP, from a semilocal warm-up, 5 runs (160 to 161 atoms): 234 to 752 s each on 16 vCPUs (AMD EPYC, Intel Xeon).", "HSE06 single point without a core hole, in VASP, from a semilocal warm-up, 4 runs (160 to 161 atoms): 651 to 763 s each on 16 vCPUs (AMD EPYC, Intel Xeon).", "HSE06 single point with a core hole, in VASP, from a semilocal warm-up, 9 runs (160 to 161 atoms): 385 to 755 s each on 16 vCPUs (AMD EPYC, Intel Xeon).", "PBEsol single points without a core hole and with each, in VASP, from a semilocal warm-up, 5 runs (160 to 161 atoms): 180 to 299 s each on 16 vCPUs (AMD EPYC).", "PBEsol single point without a core hole, in VASP, from a semilocal warm-up (160 atoms): 72 s on 16 vCPUs (AMD EPYC)."]}